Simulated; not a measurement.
{"formula": "BiCoIrO6", "space_group": "P4_2nm", "property": "a calculation that gave no result", "of": {"calculation": "a switching path"}, "method": {"name": "a switching path, for the crystal as relaxed in r²SCAN+U (U = 2.3 eV on Co)", "program": "The DFT code for the ground state"}, "notes": ["The remaining notes are on the crystal's structure and ground state.", "The magnetic orders were compared without spin–orbit coupling, which is strong on Ir, and can change which is lowest.", "r²SCAN+U can choose the wrong magnetic order, or give one to a crystal that really has none."], "caution": "The crystal's structure or ground state is in some doubt; see the notes after the results.", "structure": {"cell": {"a": 4.684, "c": 9.66}, "sites": [["Bi", "2a", 0, 0, 0], ["Co", "2a", 0, 0, 0.3309], ["Ir", "2a", 0, 0, 0.6679], ["O", "4c", 0.1796, 0.1796, 0.5051], ["O", "4c", 0.1938, 0.1938, 0.8187], ["O", "4c", 0.2091, 0.2091, 0.1714]], "relaxed_in": "r²SCAN+U (U = 2.3 eV on Co)", "starting_structure": "a calculated one from the Alexandria database"}, "ground_state": {"method": "r²SCAN+U", "program": "dft", "energy_above_hull_meV_per_atom": 23, "magnetic_order": "antiferromagnetic"}, "notes_on_the_results": {"notes": ["The polarisation would be the change from a reference, a non-polar structure halfway to the reversed crystal, and each one that DFT was given couldn't be relaxed, or changed too far as it relaxed. The search found only far references, which take a large shear, or a shift of over 1.2 Å for some atom or 0.56 Å as a root mean square. A real crystal may well not switch by so long a route. Of two far references that were found, DFT was given only the one that a learned potential, PET-OMat, chose after relaxing each itself. No value here is the potential's.", "The remaining notes are on the crystal's structure and ground state.", "The ground state's band edges weren't searched for again with spin–orbit coupling, so its gap with that may be too wide.", "The crystal has moments on Ir, which has no U, and in our tests on such compounds so narrow a gap in r²SCAN+U was typically a seventh of HSE06's."]}, "run_times": {"this_calculation": ["The learned potential PET-OMat, screening of polarisation-switching paths (36 atoms, 2 paths): 33 s on 4 vCPUs (Intel Xeon).", "r²SCAN+U relaxation, 8 runs (36 atoms, spin-polarised): from 51 s (100 k-points, 6 steps) to 4.8 min (256 k-points, 4 steps) on 16 vCPUs, summing to 20 min.", "Together these used 5.3 vCPU-hours."]}}